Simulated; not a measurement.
{"fragment": "C", "formula": "C", "face": "η₂-CuAl(001)", "about": "Part of a network of reactions for the thermal atomic layer deposition of CuAl on itself. The slab was cut from the crystal at rev-vdW-DF2's lattice (a = 12.064, b = 4.085, c = 6.914 Å), and is 11.3 Å thick, with its lowest 70% of atoms held and Al and Cu outermost. That cell is monoclinic, with β = 124.9°. In rev-vdW-DF2 it had the lowest surface energy of 43 endings of 6 low-index faces that aren't polar, each in its smallest cell, at chemical potentials midway between those of the film's equilibria with its two neighbouring solids. In rev-vdW-DF2's tests of this slab with Cl, CO and an adatom, a finer k-mesh than the energies' moved an energy of adsorption by up to 0.02 eV (1.6%), a wider cell (where the site was the same) by 0.01 eV (1.1%), and more held layers by 0.05 eV (3.6%), where the percentages are of those energies' mean size. The film is taken to be this form of the crystal, though it may grow in another, or be amorphous.", "method": "Plane-wave PAW DFT. rev-vdW-DF2 made the structures and vibrations, from starts that learned potentials proposed, and r²SCAN+rVV10, optB88-vdW and RPBE are single points on those structures. optB88-vdW is close kin to rev-vdW-DF2, so their agreement shows little, and RPBE has no dispersion, so it binds large fragments too weakly. A star marks what is adsorbed. Each fragment is alone in its cell on a clean face, where a film that grows is crowded and rough. Energies are electronic, with no zero-point energy unless they say so. The slab is Al60Cu55, with its lowest 80 atoms held, in a cell of 1.23 nm² by 25 Å, with a dipole correction. Its k-mesh is 2×2 shifted for structures and 3×3 shifted for energies, which are extrapolated from a Gaussian smearing of 0.2 eV. Each energy had a search for lower electronic states. rev-vdW-DF2's also tested for a magnet, and the other methods have spin only where it found one. Free molecules and solids were relaxed in rev-vdW-DF2 too, in cells and meshes of their own, and each method has one cutoff for them and the slab. Atoms count as bonded within 1.22 times the sum of their covalent radii plus 0.1 Å, and hollows of different stacking aren't told apart. Wavenumbers are with the slab held still, so by the reduced mass the stretch of a bond to one of its atoms is too low, by up to about half where that atom is much the lighter.", "search": "The learned potential PET-MAD relaxed 32 starts, which were made by docking it at random sites. Another learned potential relaxed 48 more starts. DFT relaxed 2 of the proposed structures.", "known_errors": ["Against 9 binding energies of H, O and small molecules on Ru, Rh and Ir, derived from measurements, the mean absolute error was 0.33 eV (29% of the mean size) in rev-vdW-DF2, 0.49 (43%) in r²SCAN+rVV10, 0.33 (29%) in optB88-vdW and 0.29 (25%) in RPBE. In rev-vdW-DF2, all of them were too strong. RPBE's error is mostly that of NH₃ and two alkanes, which it binds too weakly or not at all. In rev-vdW-DF2, 7 differences between them of over 0.2 eV (0.61 on average) were 25% off, and 100% had the right sign. So rev-vdW-DF2 missed our pass mark (0.2 eV and 25%, with differences under 50% off and 85% right in sign). Trends between faces are barely tested. No measured case had a halogen, a precursor or a large ligand, or was on Mo or a compound.", "A random 75 early fragments were searched again, about three times as hard and from another seed. In rev-vdW-DF2 that found a state over 0.1 eV lower (3% of a mean formation energy) in 6 of them, by at most 0.8 eV. The larger ones among them had had about 50 to 65 starts on PET-MAD, where later ones have 112."], "formation_energy_eV": {"reaction": "CH4(g) → C* + 2 H2(g)", "rev-vdW-DF2": 2.4, "r²SCAN+rVV10": 2.75, "optB88-vdW": 2.29, "RPBE": 2.65, "range": "0.46 eV, 18% of their mean size (0.46 eV without RPBE)", "signs": "agree"}, "in_rev-vdW-DF2": {"bonded": "C to 3 Al and 2 Cu", "bonds_to_the_slab_Å": {"C1–Al(s)": [2.04, 2.04, 2.06], "C1–Cu(s)": [2.12, 2.16]}, "bader_charge_e": -2.18, "work_function_eV": {"clean": 4.09, "with_it": 4.25}, "d_band_centre_of_the_bonded_atoms_when_clean_eV": -3.68, "largest_move_of_a_slab_atom_Å": 0.56, "wavenumbers_cm-1": "385 467 519", "poses_and_their_eV_above_it_on_the_structures_mesh": [["C to 3 Al and 2 Cu", 0.0], ["C to 2 Al and 2 Cu", 0.35]], "structure_Å": "C1 0.00 0.00 0.64; Cu(s) -0.06 -0.10 -1.52; Al(s) -1.42 1.37 0.15; Al(s) 1.89 -0.59 0.15; Cu(s) 1.03 1.75 0.01; Al(s) -1.03 -1.74 0.26"}, "run_times": ["a search for a fragment's poses with the learned potential PET-MAD (116 atoms): 96 s on 16 vCPUs (AMD EPYC).", "relaxations with a learned potential, and not DFT (116 atoms): 4 s on one shared H100.", "rev-vdW-DF2 relaxation of a slab, 3 runs (115 to 116 atoms): 87 to 109 s each on 16 vCPUs (AMD EPYC, Intel Xeon).", "rev-vdW-DF2 single point on a slab, with a search for lower electronic states, 3 runs (115 to 116 atoms): 31 to 521 s each on 16 vCPUs (AMD EPYC, Intel Xeon).", "r²SCAN+rVV10 single point on a slab, with a search for lower electronic states, 2 runs (115 to 116 atoms): 214 to 564 s each on 16 vCPUs (AMD EPYC, Intel Xeon).", "optB88-vdW single point on a slab, with a search for lower electronic states, 2 runs (115 to 116 atoms): 45 to 62 s each on 16 vCPUs (AMD EPYC).", "RPBE single point on a slab, with a search for lower electronic states, 2 runs (115 to 116 atoms): 65 to 121 s each on 16 vCPUs (AMD EPYC, Intel Xeon).", "rev-vdW-DF2 force constants of an adsorbate by finite differences in the DFT code (116 atoms): 129 s on 16 vCPUs (Intel Xeon)."]}